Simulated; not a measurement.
{"formula": "KIO4", "space_group": "I4_1/a", "property": "point defect", "of": {"defect": "Na on K's site"}, "method": {"name": "r²SCAN supercell at one k-point, searched from several starting structures in PBEsol, corrected for its size, and set against HSE06's band edges", "program": "VASP 6.6.1, with our DFT code for the band edges and the permittivity, and pydefect 0.10.1 for the correction"}, "notes": ["Charges from +2 to −2 were calculated, in a supercell of 60 atoms whose images lie 11.0 Å apart. There, at one mean-value k-point, away from Γ, VASP relaxed 15 defect structures with PBEsol, and then, with r²SCAN, the best at each charge that the defect held. A relaxation stops, often at its first step in the second functional, once it is predicted to gain under 4 meV more in the first or 8 meV in the second, and that gain is counted. One that runs out of steps may have up to 50 meV left. The size correction (after Kumagai and Oba) uses a static permittivity of 5.4 to 5.9 by axis.", "An electron that might trap itself beside it wasn't sought. Only the nearest neighbours are listed, so longer bonds may be left out.", "The remaining notes are on the crystal's structure and ground state.", "The gap in r²SCAN is typically 20 to 30% too narrow, by our tests."], "caution": "Some of these results are doubtful; see the notes after them.", "structure": {"origin_choice": 2, "cell": {"a": 5.746, "c": 12.481}, "sites": [["K", "4a", 0, 0.25, 0.125], ["I", "4b", 0, 0.25, 0.625], ["O", "16f", 0.1334, 0.0314, 0.7046]], "relaxed_in": "r²SCAN", "starting_structure": "a calculated one from the Materials Project"}, "values": {"stable_charges": null, "transition_levels": null, "formation_energy_with_fermi_level_at_valence_band_top_eV": null, "formation_energy_with_fermi_level_in_mid_gap_eV": null}, "ground_state": {"method": "r²SCAN", "program": "our DFT code", "energy_above_hull_meV_per_atom": 78, "magnetic_order": "none"}, "notes_on_the_results": {"notes": ["The band edges are HSE06's, by our DFT code, 4.4 eV apart. Aligned by the mean electrostatic potential, HSE06's valence-band top lies 0.85 eV below r²SCAN's, and its conduction-band bottom 0.45 eV above r²SCAN's, whose gap is 3.14 eV with the supercell's settings. These values leave out spin–orbit coupling, which hardly changes the ground state's gap. Unless it is said below, a deep level stays put while those edges move, so its depth changes by that edge's shift.", "The defect's levels aren't settled, since at a charge of +2 a run didn't finish or didn't settle.", "The study goes on without counting those runs of the defect, so none of the numbers below is settled. That leaves no calculated state at a charge of +2, though one there may be stable. It may lie far lower, so any formation energy below may be far too high, and any charge beyond those that were calculated is a guess. As the Fermi level rises through the gap, the defect's charge goes from +1 to 0. (+1/0) lies 1.15 eV above the valence-band top and 3.29 eV below the conduction-band bottom: its hole traps itself on a pair of O that were 3.03 Å apart. That comes from the closed shell's own orbital, counted from the band edge, which avoids the self-interaction that spreads such a carrier. This level moves with that edge, so HSE06's shift is no part of its depth. This study doesn't try the perfect crystal, which may trap a hole as deeply by itself.", "At a charge of 0, it has 8 O at 2.65 to 2.72 Å, where K had 8 O at 2.78 to 2.84 Å. At a charge of +1 the defect has the trapped hole. It is shared by two O, which close from 3.03 to 2.30 Å and hold 52% and 37% of its orbital.", "Formation energy, not settled: 0.33 eV with the Fermi level in mid-gap (−0.82 eV at the valence-band top and 0.33 eV at the conduction-band bottom), with chemical potentials, counted from the elements at 0 K, of −3.19 eV for Na and −3.38 eV for K, in equilibrium with solid KIO₃ from the Materials Project and solid NaIO₃ from the Materials Project. By these energies the crystal can't form from I₂ and O₂ at 1000 K and 1 bar (−1.06 eV for I and −1.10 eV for O), so, of the growths that its competing phases allow, the one that needs the least of those gases is taken, whether or not it is the best. Where the energy is below zero, the defect would form until it had moved the Fermi level. These energies put the crystal 73 meV per atom above its competing phases of other formulas, so it is taken as level with them, which narrows the chemical potentials' range or fixes them.", "At a charge of +1 the defect can capture an electron from the conduction-band bottom, which frees 3.29 eV. Its luminescence isn't settled, since its levels aren't, so these numbers are only for information. The atoms then move, by 6.4 amu^½ Å in mass-weighted distance, and give 1.73 eV to phonons, so the emission peaks at 1.55 eV. Of that relaxation, 0.36 eV is the correction for the cell's size, mostly for the ions' polarisation beyond it. The motion and its forces are only those within the cell. By the forces that set off that motion, the phonons' mean energy is 53 meV, and so the Huang–Rhys factor is 33. That makes the band 0.71 eV wide at half its height in the cold, and 0.81 eV at 300 K. The two states' parabolas cross 0.35 eV up, which is the classical barrier to capture without light. Any error in HSE06's gap passes into these energies.", "At a charge of +2 at least one starting structure didn't settle, or rearranged the whole cell, and is left out."], "on_the_method": {"known_error": "This sort of defect wasn't checked systematically, but donors' levels deeper than 0.1 eV were 0.4 eV from measured ones on average, and anion vacancies' 0.6 eV; formation energies were 0.5 eV off for Schottky and Frenkel pairs, nearly all in halides, and a like calculation of neutral oxygen vacancies was 0.8 eV off."}}, "run_times": {"this_property": ["Our DFT code, r²SCAN single point (12 atoms, 4×4×4 k-mesh): 11 s on 4 vCPUs (Intel Xeon).", "Our DFT code, HSE06 single point with band energies (12 atoms, 32 k-points, bands at 1 k-point): 17 s on 16 vCPUs (AMD EPYC).", "Our DFT code, r²SCAN single point with band energies (12 atoms, 5×5×5 k-mesh, bands at 4 k-points): 13 s on 4 vCPUs (Intel Xeon).", "Our DFT code, r²SCAN DFPT Γ-point phonons, permittivity and Born charges with their ground state (12 atoms, 4×4×4 k-mesh, further k-points of its own for the field's response): 17 s on 16 vCPUs (AMD EPYC).", "pydefect, finite-size charge corrections, 16 runs: 2 to 3 s each on 4 vCPUs (AMD EPYC), summing to 38 s.", "Its runs, timed or not, include those on the perfect crystal, and any on an element, but not those behind its hull of competing phases."]}}